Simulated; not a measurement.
{"formula": "Mn5FeGe3", "space_group": "P6_3/mcm", "property": "a calculation that gave no result", "of": {"calculation": "the vibrations' shifts with pressure"}, "method": {"name": "the vibrations' shifts with pressure, for the crystal as relaxed in r²SCAN", "program": "dft"}, "notes": ["The remaining notes are on the crystal's structure and ground state.", "r²SCAN puts the magnetic metals Cr, Fe and Co too low in energy beside many of their compounds, so one that has been made can seem unstable, most of all where that element is among its competing phases.", "r²SCAN can give a metal moments that are too large, or that the real one lacks, and can choose the wrong order.", "r²SCAN's large moments on Mn made several metals' volumes over 5% too large in our tests."], "caution": "The crystal's structure or ground state is in some doubt; see the notes after the results.", "structure": {"cell": {"a": 7.381, "c": 5.276}, "sites": [["Mn", "4d", "1/3", "2/3", 0], ["Mn", "6g", 0.3006, 0, 0.25], ["Fe", "2b", 0, 0, 0], ["Ge", "6g", 0.642, 0, 0.25]], "relaxed_in": "r²SCAN", "starting_structure": "a calculated one from the Alexandria database"}, "ground_state": {"method": "r²SCAN", "program": "dft", "energy_above_hull_meV_per_atom": 69, "magnetic_order": "antiferromagnetic", "kind_of_order_is_decided_in_this_method": false}, "notes_on_the_results": {"notes": ["It was stopped before it finished.", "The remaining notes are on the crystal's structure and ground state.", "The magnetic order is undecided, since the lowest states are too close to rank with confidence.", "In its magnetic order, a distortion strains the crystal by up to 0.5% and shifts atoms by up to 0.04 Å, which is averaged out in the structure that is given."]}, "run_times": {"this_calculation": ["r²SCAN relaxation in a fixed cell, 6 runs (36 atoms, 180 k-points, spin-polarised): from 1.7 min (2 steps) to 4.0 min (5 steps) on 16 vCPUs (Intel Xeon), summing to 18 min.", "r²SCAN finite-difference Γ-point phonons with their ground state (36 atoms, 180 k-points, spin-polarised): 9.6 h on 16 vCPUs (Intel Xeon).", "r²SCAN finite-difference Γ-point phonons with their ground state, unfinished (36 atoms, 180 k-points, spin-polarised): 10 h on 16 vCPUs (Intel Xeon).", "Together these used 319 vCPU-hours."]}}